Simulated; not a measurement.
{"formula": "Cu2CdI3Br", "space_group": "Cm", "property": "relaxed structure and formation energy", "method": {"name": "r²SCAN+rVV10", "program": "our DFT code"}, "notes": ["A learned potential took the relaxation's first steps, and DFT finished it. No distortion of lower symmetry was looked for, except any that an order of spins or orbitals brings, so the crystal may be unstable against one.", "The values with spin–orbit coupling rest on a further run, with no atom moved. All the others leave it out. In our tests on six compounds, our DFT code and VASP differed by 0.01 eV per atom on average in the coupling's effect on the formation energy.", "The hull is built from a list of measured and predicted phases of these elements, in the same method. Most of those were relaxed by a learned potential and then loosely by DFT, which in a few left the potential's cell as it was.", "In our tests the cohesive energies of 22 transition metals missed by 0.4 eV per atom on average, and a compound carries its elements' errors in proportion.", "A label such as I1 counts that element's sites, in the structure's order.", "Our list of phases has no other structure of this formula, so none was compared.", "r²SCAN binds monovalent Cu in halides too weakly against divalent Cu and the metal, by 0.3 to 0.5 eV for each Cu atom in our tests against measurement. So it makes the real CuCl, CuBr and CuI unstable, and halides with less Cu too stable.", "r²SCAN+rVV10 puts Cu's and Ag's filled d levels too high, so such a compound's gap is typically 1 to 2 eV too narrow, and can close.", "With spin–orbit coupling a gap in r²SCAN+rVV10 is usually too narrow, so it needn't be nearer the real one than the gap without."], "values": {"formation_energy_eV_per_atom": -0.43, "energy_above_hull_meV_per_atom": 57, "cohesive_energy_eV_per_atom": 2.64, "band_gap_eV": 1.42, "gap_is_direct": true, "least_direct_gap_eV": 1.42, "density_g_per_cm3": 5.37, "volume_Å3_per_atom": 30.91, "magnetic_order": "none", "formation_energy_with_spin_orbit_eV_per_atom": -0.418, "band_gap_with_spin_orbit_eV": 1.32, "least_direct_gap_with_spin_orbit_eV": 1.32, "dimensions_of_bonding": 3, "is_polar": true, "nearest_neighbours_Å": {"Cu–Br": 2.49, "Cu–I": 2.59, "Cd–Br": 2.64}, "neighbours": {"Cu": "1 Br at 2.49 Å and 3 I at 2.59 Å [CuBrI₃ tetrahedron, angles 103 to 114°]", "Cd": "1 Br at 2.64 Å and 3 I at 2.79 Å [CdBrI₃ tetrahedron]", "I1": "2 Cu at 2.59 Å and 1 Cd at 2.79 Å", "I2": "2 Cu at 2.59 Å and 1 Cd at 2.79 Å", "Br": "2 Cu at 2.49 Å and 1 Cd at 2.64 Å"}, "lowest_mixture_of_other_formulas": [{"formula": "Cu4I5", "space_group": "I-4", "share_of_atoms": 0.514, "formation_energy_eV_per_atom": -0.215, "structure_is_from": "OQMD"}, {"formula": "CdBr2", "space_group": "P6_3mc", "share_of_atoms": 0.214, "formation_energy_eV_per_atom": -1.048, "structure_is_from": "the Materials Project"}, {"formula": "CdI2", "space_group": "P6_3mc", "share_of_atoms": 0.214, "formation_energy_eV_per_atom": -0.71, "structure_is_from": "the Materials Project"}, {"formula": "Cu", "share_of_atoms": 0.057}], "energy_above_that_mixture_meV_per_atom": 57}, "structure": {"cell": {"a": 8.473, "b": 8.412, "c": 6.073, "beta": 91.36}, "sites": [["Cu", "4b", 0, 0.2479, 0], ["Cd", "2a", 0.2438, 0, 0.4868], ["I", "2a", 0.5198, 0, 0.2447], ["I", "4b", 0.2461, 0.2688, 0.756], ["Br", "2a", 0.991, 0, 0.2237]], "relaxed_in": "r²SCAN+rVV10", "before_relaxation": {"source": "a calculated one from the Open Quantum Materials Database", "space_group": "Cm", "cell": {"a": 8.589, "b": 8.514, "c": 6.265, "beta": 91.8}, "sites": [["Cu", "4b", 0, 0.2454, 0], ["Cd", "2a", 0.247, 0, 0.4917], ["I", "2a", 0.514, 0, 0.2379], ["I", "4b", 0.244, 0.2667, 0.7616], ["Br", "2a", 0.996, 0, 0.222]]}}, "notes_on_the_results": {"notes": ["Through its 3 I and 1 Br, Cu shares corners with 4 Cu (Cu–Br/I–Cu 110 to 114°) and 4 Cd. Through its 3 I and 1 Br, Cd shares corners with 8 Cu.", "The formation energy is relative to fcc Cu, hcp Cd, solid I₂ and solid Br₂.", "No moments survive from a start with parallel spins.", "The band gap is direct, at Γ."], "on_the_method": {"known_error": "On compounds with a large volume per atom in our tests, it missed measured formation enthalpies by 0.06 eV per atom and volumes by 1.7% on average. Its competing phases and elements may have used any of our builds. Put on one zero, their energies agreed within 0.13 meV per atom in nine of ten, but about one magnetic run in fifty ended in another state."}}, "run_times": {"relaxation_and_ground_state": ["The learned potential PET-MAD, first guess at the structure, which DFT may not use (7 atoms): 14 s on 4 vCPUs (AMD EPYC).", "Our DFT code, r²SCAN+rVV10 single point, 3 runs (7 atoms): from 8 s (32 k-points) to 37 s (45 k-points, spin-polarised) on 4 vCPUs (Intel Xeon), summing to 77 s.", "Our DFT code, r²SCAN+rVV10 relaxation (7 atoms, 45 k-points, 6 steps): 26 s on 4 vCPUs (Intel Xeon).", "Our DFT code, r²SCAN+rVV10 single point with band energies (7 atoms, 45 k-points, bands at 100 k-points): 15 s on 16 vCPUs (Intel Xeon).", "Our DFT code, r²SCAN+rVV10 single point with band energies (7 atoms, 45 k-points, bands at 13 k-points): 11 s on 4 vCPUs (Intel Xeon).", "Our DFT code, r²SCAN+rVV10+SOC single point with band energies, 2 runs (7 atoms, 32 k-points): 12 s (bands at 9 k-points) and 14 s (with a search for the band edges over many further k-points) on 16 vCPUs (Intel Xeon).", "Together these used 19 vCPU-minutes."]}}